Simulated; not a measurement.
{"formula": "MgB4O7", "space_group": "Cmcm", "property": "orbital make-up of the electronic states", "method": {"name": "r²SCAN, with Löwdin's projections of the states", "program": "our DFT code", "known_error": "In our tests on 61 crystals, our DFT code and VASP agreed within 0.05 eV on a centre and 1 point on a share nine times in ten, but another choice of orbitals often changes a share by 10 to 60% of itself, and typically moves a centre by 0.1 eV, or by 0.3 for an early metal's d and 0.7 for a metal's p."}, "notes": ["Our DFT code projects the states on free atoms' orbitals, made orthogonal by Löwdin's method, and our own script averages over energy, so counts and shares are approximate.", "A shell's centre is the mean energy of the middle 80% of its filled states, over all its element's atoms, and its marks are the means around their 10% and 90% points. Its count includes its share of the bonds, so a formally empty shell has one too.", "What a shell has below the lowest energy that is counted, as in the 2s bands of N, O and F, is left out, so its count can be short.", "Energies are from the valence-band top, and states are counted down to −12 eV. A shell may have gaps between its marks, so its centre is a mean and needn't be a level. Weight in a distant band can pull a mark far out, and the centre too.", "The shares of the highest filled and the lowest empty state are means over any states that are degenerate with them. Those within 0.3 eV can differ, since a flatter band nearby can outweigh that state.", "The remaining notes are on the crystal's structure and ground state.", "The gap in r²SCAN is typically 20 to 30% too narrow, by our tests."], "caution": "Some of these results are doubtful; see the notes after them.", "structure": {"cell": {"a": 10.817, "b": 6.512, "c": 5.138}, "sites": [["Mg", "4c", 0, 0.2305, 0.25], ["B", "8e", 0.2968, 0, 0], ["B", "8g", 0.1174, 0.8045, 0.25], ["O", "4c", 0, 0.9181, 0.25], ["O", "8g", 0.219, 0.9761, 0.25], ["O", "16h", 0.1282, 0.3181, 0.5202]], "relaxed_in": "r²SCAN", "starting_structure": "a calculated one from the Alexandria database"}, "values": {"filled_shells": {"B 2p": {"electrons_per_atom": 1.1, "centre_eV": -6.15, "lower_mark_eV": -8.4, "upper_mark_eV": -3.2}, "O 2p": {"electrons_per_atom": 5.0, "centre_eV": -3.85, "lower_mark_eV": -8.2, "upper_mark_eV": -0.8}}, "shares_within_0.3_eV_of_the_valence_band_top_percent": {"O 2p": 98, "B 2p": 1, "the rest": 1}, "shares_within_0.3_eV_of_the_conduction_band_bottom_percent": {"B 2p": 5, "O 2p": 3, "the rest": 92}, "shares_of_the_highest_filled_state_percent": {"O 2p": 99, "the rest": 1}, "shares_of_the_lowest_empty_state_percent": {"B 2p": 3, "O 2p": 1, "the rest": 96}}, "ground_state": {"method": "r²SCAN", "program": "our DFT code", "energy_above_hull_meV_per_atom": 21, "magnetic_order": "none"}, "notes_on_the_results": {"notes": ["The rest of the states lies in shells that aren't named, such as most elements' outer s, or in no orbital, as between the atoms. At the conduction-band bottom it is so large that the named shells are a poor description. Most metals' empty p shells aren't projected on, so their neighbours' counts and shares take in part of that weight.", "The remaining notes are on the crystal's structure and ground state.", "The crystal lies 21 meV per atom above another structure of this formula, one from the Materials Project in space group Pbca."]}, "run_times": {"this_property": ["Our DFT code, r²SCAN single point with density of states (24 atoms, 5×5×5 k-mesh, 1,100-point k-mesh for the density of states): 26 s on 16 vCPUs (AMD EPYC)."]}}